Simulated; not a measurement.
{"formula": "Ti5CO2N2", "space_group": "R-3m", "property": "relaxed structure and formation energy", "method": {"name": "r²SCAN", "program": "dft", "known_error": "On compounds other than oxides and halides in our tests, it missed measured formation enthalpies by 0.06 eV per atom and volumes by 1.6% on average. Its competing phases and elements may have used any of our builds. Put on one zero, their energies agreed within 0.13 meV per atom in nine of ten, but about one magnetic run in fifty ended in another state."}, "notes": ["A learned potential took the relaxation's first steps, and DFT finished it. No distortion of lower symmetry was looked for, except any that an order of spins or orbitals brings, so the crystal may be unstable against one.", "The hull is built from a list of measured and predicted phases of these elements, in the same method. Most of those were relaxed by a learned potential and then loosely by DFT, which in a few left the potential's cell as it was.", "In our tests the cohesive energies of 22 transition metals missed by 0.4 eV per atom on average, and a compound carries its elements' errors in proportion.", "The states at the Fermi level are averaged over about 0.1 eV.", "A label such as Ti1 counts that element's sites, in the structure's order.", "The formation energy is relative to ω-Ti (lower in r²SCAN than its usual form), graphite, O₂ molecules and N₂ molecules.", "Our list of phases has no other structure of this formula, so none was compared."], "caution": "Some of these results are doubtful; see the notes after them.", "values": {"formation_energy_eV_per_atom": -2.082, "energy_above_hull_meV_per_atom": 45, "cohesive_energy_eV_per_atom": 6.71, "band_gap_eV": 0.0, "states_at_fermi_level_per_eV_per_atom": 0.51, "unenhanced_sommerfeld_coefficient_mJ_per_K2_per_mol_of_atoms": 1.2, "density_g_per_cm3": 5.3, "volume_Å3_per_atom": 9.75, "magnetic_order": "none", "kind_of_order_is_decided_in_this_method": false, "list_of_orders": [{"order": "parallel spins", "energy_meV_per_magnetic_atom": -1.2}, {"order": "no moments", "energy_meV_per_magnetic_atom": 0}], "dimensions_of_bonding": 3, "is_polar": false, "nearest_neighbours_Å": {"Ti–N": 2.07, "Ti–C": 2.08, "Ti–O": 2.18}, "neighbours": {"Ti1": "6 N at 2.13 Å [TiN₆ octahedron]", "Ti2": "3 C at 2.08 Å and 3 O at 2.23 Å [TiC₃O₃ octahedron, angles 85 to 92°]", "Ti3": "3 N at 2.07 Å and 3 O at 2.18 Å [TiN₃O₃ octahedron]", "C": "6 Ti at 2.08 Å", "O": "6 Ti (3 at 2.18 and 3 at 2.23 Å)", "N": "6 Ti (3 at 2.07 and 3 at 2.13 Å)"}, "shortest_distances_of_other_pairs_Å": {"Ti–Ti": 2.88}, "lowest_mixture_of_other_formulas": [{"formula": "Ti6C2ON3", "space_group": "C2/m", "share_of_atoms": 0.6, "formation_energy_eV_per_atom": -1.819, "structure_is_from": "Alexandria"}, {"formula": "TiO", "space_group": "P-62m", "share_of_atoms": 0.3, "formation_energy_eV_per_atom": -2.804, "structure_is_from": "the Materials Project"}, {"formula": "TiN", "space_group": "Fm-3m", "share_of_atoms": 0.1, "formation_energy_eV_per_atom": -1.943, "structure_is_from": "the Materials Project"}], "energy_above_that_mixture_meV_per_atom": 45}, "structure": {"cell": {"a": 3.004, "c": 37.45}, "sites": [["Ti", "3a", 0, 0, 0], ["Ti", "6c", 0, 0, 0.1974], ["Ti", "6c", 0, 0, 0.3965], ["C", "3b", 0, 0, 0.5], ["O", "6c", 0, 0, 0.0984], ["N", "6c", 0, 0, 0.3003]], "relaxed_in": "r²SCAN", "before_relaxation": {"source": "a calculated one, made by putting other elements into a structure from the Materials Project or the Crystallography Open Database and relaxing it with the learned potential PET-OMat", "space_group": "R-3m", "cell": {"a": 3.025, "c": 37.565}, "sites": [["Ti", "3a", 0, 0, 0], ["Ti", "6c", 0, 0, 0.1972], ["Ti", "6c", 0, 0, 0.3959], ["C", "3b", 0, 0, 0.5], ["O", "6c", 0, 0, 0.0984], ["N", "6c", 0, 0, 0.3003]]}}, "notes_on_the_results": {"notes": ["Through its 6 N, Ti1 shares edges with 12 Ti, and corners with 6 Ti (Ti–N–Ti 178°). Through its 3 C and 3 O, Ti2 shares edges with 12 Ti, and corners with 6 Ti (Ti–C/O–Ti 178 to 180°). Through its 3 O and 3 N, Ti3 shares edges with 12 Ti, and corners with 6 Ti (Ti–N/O–Ti 178°).", "The magnetic order is undecided, since the lowest states are too close to rank with confidence. One of them has a net moment of 0.4 μB per formula unit, and the values are for another.", "This is the lowest state found from seven collinear starts. The list's distances and energies, per magnetic atom, are from rougher runs with fewer k-points, on the structure relaxed from parallel spins. The differences below zero are too small for those runs to tell, and the lowest had no final run. The atoms that count as magnetic here are 2/5 of the Ti."]}, "run_times": {"relaxation_and_ground_state": ["The learned potential PET-MAD, first guess at the structure, which DFT may not use (10 atoms): 10 s on 4 vCPUs (Intel Xeon).", "r²SCAN single point, 9 runs (10 atoms): from 6 s (392 k-points, light settings) to 15 s (1,024 k-points) on 4 vCPUs (AMD EPYC), summing to 95 s.", "r²SCAN single point, 3 runs (20 atoms, spin-polarised, light settings): from 8 s (196 k-points) to 19 s (200 k-points) on 16 vCPUs (AMD EPYC), summing to 45 s.", "r²SCAN relaxation, 2 runs (10 atoms): 7 s (400 k-points, 5 steps) and 9 s (1,024 k-points, 4 steps) on 16 vCPUs (AMD EPYC).", "r²SCAN single point with band energies (10 atoms, 578 k-points, bands at 228 k-points): 9 s on 16 vCPUs (AMD EPYC).", "Together these used 26 vCPU-minutes."]}}